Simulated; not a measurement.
{"formula": "C3H9ClN2O2", "space_group": "P2_1", "property": "Bader charges", "method": {"name": "r²SCAN+rVV10, with Bader's analysis of the density", "program": "our DFT code", "known_error": "In our tests on over 100 crystals, our DFT code's and VASP's mean charges of an element differed by 0.01 e in the median, and by about 0.3 e at most, in perchlorates, where our DFT code's match a calculation with all the electrons."}, "notes": ["Sites are numbered by element in the order of the structure's list, and are given only where an element's atoms differ by 0.05 e or more.", "A Bader charge is not an oxidation state: in a salt it's usually smaller, and in an alloy it also counts how the atoms share the space.", "Our own script averages the atoms' charges, and gives any maximum of the density on a bond between two like atoms of a non-metal or metalloid to those atoms.", "The remaining notes are on the crystal's structure and ground state.", "In a crystal of molecules, the gap in r²SCAN+rVV10 was typically 35 to 45% narrower than by G₀W₀ in our tests."], "caution": "The crystal's structure or ground state is in some doubt; see the notes after the results.", "structure": {"cell": {"a": 7.686, "b": 4.993, "c": 8.05, "beta": 96.24}, "sites": [["C", "2a", 0.0322, 0, 0.3069], ["C", "2a", 0.1187, 0.3043, 0.7297], ["C", "2a", 0.1795, 0.2782, 0.9147], ["H", "2a", 0.0773, 0.1065, 0.6832], ["H", "2a", 0.0674, 0.2119, 0.9777], ["H", "2a", 0.1972, 0.7391, 0.2055], ["H", "2a", 0.2201, 0.4044, 0.5113], ["H", "2a", 0.3401, 0.4901, 0.0651], ["H", "2a", 0.2899, 0.0419, 0.279], ["H", "2a", 0.2803, 0.1226, 0.9315], ["H", "2a", 0.3629, 0.2489, 0.6491], ["H", "2a", 0.3163, 0.5747, 0.6762], ["O", "2a", 0.0104, 0.22, 0.3722], ["O", "2a", 0.2447, 0.5285, 0.9773], ["N", "2a", 0.1855, 0.9153, 0.2652], ["N", "2a", 0.2641, 0.3918, 0.6361], ["Cl", "2a", 0.5168, 0.8972, 0.7035]], "relaxed_in": "r²SCAN+rVV10", "starting_structure": "a measured one from the Crystallography Open Database"}, "values": {"mean_charges_e": {"C": 0.8, "H": 0.36, "O": -1.22, "N": -1.23, "Cl": -0.76}, "charges_of_unlike_sites_e": {"C1": 1.58, "C2": 0.29, "C3": 0.52, "H1": 0.14, "H2": 0.04, "H3": 0.47, "H4": 0.49, "H5": 0.6, "H6": 0.48, "H7": 0.06, "H8": 0.49, "H9": 0.5, "O1": -1.26, "O2": -1.18, "N1": -1.32, "N2": -1.14}, "mean_basin_volumes_Å3": {"C": 6.2, "H": 3.9, "O": 17.2, "N": 14.5, "Cl": 34.7}}, "ground_state": {"method": "r²SCAN+rVV10", "program": "our DFT code", "energy_above_hull_meV_per_atom": 132, "magnetic_order": "none"}, "notes_on_the_results": {"notes": ["The remaining notes are on the crystal's structure and ground state.", "The crystal's relaxation moved far from the starting structure."]}, "run_times": {"this_property": ["Our DFT code, r²SCAN+rVV10 single point with Bader charges (34 atoms, 120 k-points): 20 s on 16 vCPUs (Intel Xeon)."]}}